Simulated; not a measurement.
{"formula": "BiScGeO5", "space_group": "C2/c", "property": "infrared spectrum", "method": {"name": "r²SCAN, from the harmonic vibrations at Γ and the Born charges", "program": "dft", "known_error": "In our tests of r²SCAN on 200 measured infrared and Raman lines of 41 crystals, half of the frequencies were within 1.6% and nine in ten within 7%, soft ones worst, but no intensity was compared with a measurement."}, "notes": ["By symmetry, the optical modes are 9Ag + 12Bg, seen in Raman spectra alone; and 11Au + 13Bu, seen in infrared spectra alone.", "Only a few kinds of bond are examined in naming a mode's motion, so it may also stretch others.", "The lines are at their harmonic, transverse frequencies, and a negative one is imaginary. Stability away from Γ wasn't calculated. Intensities are areas, averaged over directions and for a mole of the formula as it's written. A relative one has the largest as 100, and is null where symmetry forbids the line. Brackets give the direction of the field that is absorbed. Only the main shares of the kinetic energy are given.", "The values leave out spin–orbit coupling.", "The remaining notes are on the crystal's structure and ground state.", "With spin–orbit coupling a gap in r²SCAN is usually too narrow, so it needn't be nearer the real one than the gap without."], "caution": "Some of these results are doubtful; see the notes after them.", "structure": {"cell": {"a": 6.782, "b": 9.341, "c": 7.259, "beta": 112.68}, "sites": [["Bi", "4e", 0, 0.3145, 0.25], ["Sc", "4a", 0, 0, 0], ["Ge", "4e", 0, 0.6749, 0.25], ["O", "4e", 0, 0.0904, 0.25], ["O", "8f", 0.1152, 0.2146, 0.6173], ["O", "8f", 0.1839, 0.4321, 0.9323]], "relaxed_in": "r²SCAN", "starting_structure": "a calculated one from the Alexandria database"}, "values": {"infrared_active_lines": 24, "strongest_line_cm-1": null, "as_calculated_for_the_unstable_structure": {"strongest_line_cm-1": 559, "its_intensity_km_per_mol": 1117, "total_intensity_km_per_mol": 7980, "highest_polar_longitudinal_frequency_cm-1": 809, "lines": [{"frequency_cm-1": -78, "symmetry": "Bu (⊥ b)", "relative_intensity": 35, "raman_active": false, "kinetic_energy": "Bi 45%, O 33%, Ge 16%"}, {"frequency_cm-1": -64, "symmetry": "Bg", "relative_intensity": null, "raman_active": true, "kinetic_energy": "Bi 54%, O 45%"}, {"frequency_cm-1": 21, "symmetry": "Bg", "relative_intensity": null, "raman_active": true, "kinetic_energy": "Bi 53%, O 44%"}, {"frequency_cm-1": 64, "symmetry": "Bu (⊥ b)", "relative_intensity": 19, "raman_active": false, "kinetic_energy": "Bi 36%, O 30%, Sc 24%"}, {"frequency_cm-1": 78, "symmetry": "Au (∥ b)", "relative_intensity": 22, "raman_active": false, "kinetic_energy": "O 38%, Bi 31%, Ge 17%"}, {"frequency_cm-1": 87, "symmetry": "Bg", "relative_intensity": null, "raman_active": true, "kinetic_energy": "O 39%, Bi 34%, Ge 27%"}, {"frequency_cm-1": 106, "symmetry": "Ag", "relative_intensity": null, "raman_active": true, "kinetic_energy": "Bi 89%"}, {"frequency_cm-1": 121, "symmetry": "Bg", "relative_intensity": null, "raman_active": true, "kinetic_energy": "Bi 52%, O 37%"}, {"frequency_cm-1": 153, "symmetry": "Ag", "relative_intensity": null, "raman_active": true, "kinetic_energy": "O 48%, Ge 46%", "motion": "shifts GeO₄ groups"}, {"frequency_cm-1": 157, "symmetry": "Bu (⊥ b)", "relative_intensity": 8, "raman_active": false, "kinetic_energy": "O 81%", "motion": "turns GeO₄ groups"}, {"frequency_cm-1": 184, "symmetry": "Bu (⊥ b)", "relative_intensity": 9, "raman_active": false, "kinetic_energy": "O 68%, Ge 18%"}, {"frequency_cm-1": 190, "symmetry": "Au (∥ b)", "relative_intensity": 2, "raman_active": false, "kinetic_energy": "O 69%, Sc 18%", "motion": "turns GeO₄ groups"}, {"frequency_cm-1": 204, "symmetry": "Bg", "relative_intensity": null, "raman_active": true, "kinetic_energy": "Ge 69%, O 27%", "motion": "shifts GeO₄ groups"}, {"frequency_cm-1": 204, "symmetry": "Bu (⊥ b)", "relative_intensity": 15, "raman_active": false, "kinetic_energy": "O 43%, Sc 37%, Ge 17%"}, {"frequency_cm-1": 231, "symmetry": "Bu (⊥ b)", "relative_intensity": 9, "raman_active": false, "kinetic_energy": "O 63%, Sc 22%"}, {"frequency_cm-1": 236, "symmetry": "Au (∥ b)", "relative_intensity": 68, "raman_active": false, "kinetic_energy": "O 51%, Sc 42%"}, {"frequency_cm-1": 246, "symmetry": "Bu (⊥ b)", "relative_intensity": 35, "raman_active": false, "kinetic_energy": "Sc 53%, O 37%"}, {"frequency_cm-1": 246, "symmetry": "Bg", "relative_intensity": null, "raman_active": true, "kinetic_energy": "O 78%, Ge 22%"}, {"frequency_cm-1": 265, "symmetry": "Au (∥ b)", "relative_intensity": 7, "raman_active": false, "kinetic_energy": "Sc 76%"}, {"frequency_cm-1": 270, "symmetry": "Ag", "relative_intensity": null, "raman_active": true, "kinetic_energy": "O 86%", "motion": "turns GeO₄ groups"}, {"frequency_cm-1": 273, "symmetry": "Bg", "relative_intensity": null, "raman_active": true, "kinetic_energy": "O 96%", "motion": "turns GeO₄ groups"}, {"frequency_cm-1": 291, "symmetry": "Bu (⊥ b)", "relative_intensity": 57, "raman_active": false, "kinetic_energy": "Sc 66%, O 30%"}, {"frequency_cm-1": 303, "symmetry": "Ag", "relative_intensity": null, "raman_active": true, "kinetic_energy": "O 94%", "motion": "bends GeO₄ groups"}, {"frequency_cm-1": 331, "symmetry": "Au (∥ b)", "relative_intensity": 10, "raman_active": false, "kinetic_energy": "O 69%, Sc 18%", "motion": "bends GeO₄ groups"}, {"frequency_cm-1": 356, "symmetry": "Ag", "relative_intensity": null, "raman_active": true, "kinetic_energy": "O 89%", "motion": "bends GeO₄ groups"}, {"frequency_cm-1": 358, "symmetry": "Au (∥ b)", "relative_intensity": 1, "raman_active": false, "kinetic_energy": "O 47%, Sc 36%, Ge 16%"}, {"frequency_cm-1": 364, "symmetry": "Bu (⊥ b)", "relative_intensity": 17, "raman_active": false, "kinetic_energy": "O 65%, Ge 21%"}, {"frequency_cm-1": 381, "symmetry": "Au (∥ b)", "relative_intensity": 38, "raman_active": false, "kinetic_energy": "O 87%", "motion": "bends GeO₄ groups"}, {"frequency_cm-1": 388, "symmetry": "Bu (⊥ b)", "relative_intensity": 61, "raman_active": false, "kinetic_energy": "O 57%, Ge 27%", "motion": "bends GeO₄ groups"}, {"frequency_cm-1": 397, "symmetry": "Bg", "relative_intensity": null, "raman_active": true, "kinetic_energy": "O 77%, Ge 22%", "motion": "bends GeO₄ groups"}, {"frequency_cm-1": 407, "symmetry": "Bg", "relative_intensity": null, "raman_active": true, "kinetic_energy": "O 88%", "motion": "bends GeO₄ groups"}, {"frequency_cm-1": 413, "symmetry": "Ag", "relative_intensity": null, "raman_active": true, "kinetic_energy": "O 95%", "motion": "bends GeO₄ groups"}, {"frequency_cm-1": 434, "symmetry": "Au (∥ b)", "relative_intensity": 0, "raman_active": false, "kinetic_energy": "Sc 56%, O 38%"}, {"frequency_cm-1": 549, "symmetry": "Au (∥ b)", "relative_intensity": 64, "raman_active": false, "kinetic_energy": "O 83%, Sc 16%", "motion": "stretches Bi–O and Sc–O"}, {"frequency_cm-1": 559, "symmetry": "Bu (⊥ b)", "relative_intensity": 100, "raman_active": false, "kinetic_energy": "O 83%, Sc 16%", "motion": "stretches Sc–O"}, {"frequency_cm-1": 573, "symmetry": "Ag", "relative_intensity": null, "raman_active": true, "kinetic_energy": "O 95%", "motion": "stretches Bi–O"}, {"frequency_cm-1": 622, "symmetry": "Bg", "relative_intensity": null, "raman_active": true, "kinetic_energy": "O 92%", "motion": "stretches Sc–O"}, {"frequency_cm-1": 659, "symmetry": "Bu (⊥ b)", "relative_intensity": 41, "raman_active": false, "kinetic_energy": "O 87%", "motion": "stretches Ge–O antisymmetrically"}, {"frequency_cm-1": 682, "symmetry": "Au (∥ b)", "relative_intensity": 39, "raman_active": false, "kinetic_energy": "O 86%", "motion": "stretches Ge–O antisymmetrically"}, {"frequency_cm-1": 696, "symmetry": "Bg", "relative_intensity": null, "raman_active": true, "kinetic_energy": "O 90%", "motion": "stretches Ge–O antisymmetrically"}, {"frequency_cm-1": 704, "symmetry": "Ag", "relative_intensity": null, "raman_active": true, "kinetic_energy": "O 88%", "motion": "stretches Ge–O antisymmetrically"}, {"frequency_cm-1": 747, "symmetry": "Bu (⊥ b)", "relative_intensity": 50, "raman_active": false, "kinetic_energy": "O 84%, Ge 16%", "motion": "stretches Ge–O antisymmetrically"}, {"frequency_cm-1": 788, "symmetry": "Au (∥ b)", "relative_intensity": 7, "raman_active": false, "kinetic_energy": "O 96%", "motion": "stretches Ge–O"}, {"frequency_cm-1": 799, "symmetry": "Bg", "relative_intensity": null, "raman_active": true, "kinetic_energy": "O 86%", "motion": "stretches Ge–O antisymmetrically"}, {"frequency_cm-1": 800, "symmetry": "Ag", "relative_intensity": null, "raman_active": true, "kinetic_energy": "O 98%", "motion": "stretches Ge–O"}]}}, "ground_state": {"method": "r²SCAN", "program": "dft", "energy_above_hull_meV_per_atom": 45, "magnetic_order": "none"}, "notes_on_the_results": {"notes": ["No line or strength counts as a value, since the structure is unstable.", "The Born charges, as means over directions and each element's atoms, are 4.65 for Bi, 4.20 for Sc, 3.48 for Ge and −2.47 for O. A line's dipole needn't follow from the mean Born charges, since their principal values run from 3.59 to 5.24 for Bi, from 3.14 to 5.18 for Sc and from −3.64 to −1.25 for O.", "An imaginary frequency means that in r²SCAN the crystal would distort along that vibration. Moving the atoms along the vibration at 78i cm⁻¹ would lower the space group to Cc.", "The remaining notes are on the crystal's structure and ground state.", "Without spin–orbit coupling, a wide gap in r²SCAN of an oxide of Bi is typically within about 10% of the measured edge of absorption."]}, "run_times": {"this_property": ["r²SCAN DFPT Γ-point phonons, permittivity and Born charges with their ground state (16 atoms, 48 k-points, further k-points of its own for the field's response): 57 s on 16 vCPUs (Intel Xeon)."]}}